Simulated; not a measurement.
{"formula": "In4Bi3", "space_group": "R-3", "property": "optical response and colour of a metal", "method": {"name": "r²SCAN+rVV10", "program": "dft", "known_error": "In our tests on 21 metals, its reflectance near 633 nm missed the measured one by 4 percentage points in the median, but by 19 to 28 in copper, TiN and AuAl₂, and in an earlier test by 38 in VN."}, "notes": ["The spectrum is that of independent particles, without local fields or spin–orbit coupling. The free electrons' damping isn't calculated, but taken as 0.1 eV. The transitions between bands are smeared by 0.1 eV, and their lifetimes, which would smooth peaks and dips, are left out.", "A reflectance is a flat surface's at normal incidence, and the colour is that of its mirror reflection in daylight. They and ε are means over polarisations. The film is free-standing and has that mean ε, and the sunlight is AM1.5G. The sphere is far smaller than the wavelength, and a value for a range is a mean over photon energy.", "The lowest plasmon is taken as the first energy at which ε₁ rises through zero with an ε₂ under 2, or under 5 if that zero is sharp. The strongest peak of energy loss can lie far higher. Over 8 eV ε₁ often grazes zero, so the plasmon can be many eV wide, and another zero could have counted. Its energy hasn't been tested against measurement."], "caution": "The crystal's structure or ground state is in some doubt; see the notes after the results.", "structure": {"cell": {"a": 12.979, "c": 8.515}, "sites": [["In", "3a", 0, 0, 0], ["In", "3b", 0, 0, 0.5], ["In", "18f", 0.08, 0.3149, 0.1384], ["Bi", "18f", 0.028, 0.1963, 0.7505]], "relaxed_in": "r²SCAN+rVV10", "starting_structure": "a calculated one from the Alexandria database"}, "values": {"unscreened_plasma_energy_of_free_electrons_eV": 4.42, "least_unscreened_plasma_energy_over_polarisations_eV": 3.47, "polarisation_of_plasmon_and_onset": "across c", "lowest_plasmon_eV": 12.26, "interband_onset_eV": null, "reflectance_percent": {"450 nm": 73, "550 nm": 74, "633 nm": 74, "650 nm": 74}, "permittivity_at_633_nm": {"ε1": -20, "ε2": 32}, "interband_ε2": {"0.5 eV": 124, "0.75 eV": 96, "1 eV": 67, "1.25 eV": 54, "1.5 eV": 44, "2 eV": 31, "3 eV": 13, "5 eV": 3.1}, "plasmonic_quality_−ε1/ε2_at_633_nm": 0.63, "colour_CIELAB": {"L*": 89, "a*": -1, "b*": 1, "C*": 1}, "sunlight_absorbed_by_an_opaque_piece_percent": 25, "daylight_through_a_10_nm_film_percent": 13, "width_of_hyperbolic_range_eV": 0.0, "absorption_of_a_small_sphere_in_water_um2_per_um3": {"400 to 700 nm": 8.9, "700 to 1350 nm": 2.5}, "mean_interband_ε2_from_800_to_2500_nm": 73}, "ground_state": {"method": "r²SCAN+rVV10", "program": "dft", "energy_above_hull_meV_per_atom": 63, "magnetic_order": "none"}, "notes_on_the_results": {"notes": ["The free electrons' plasma energy is 4.42 eV (4.8 across c and 3.5 along c). The plasmon is given for light polarised across c, where the crystal conducts best. With the transitions between bands, the lowest plasmon lies at 12.26 eV, where that polarisation's ε₁ rises through zero and ε₂, with the free electrons' part, is 0.47.", "For light polarised across c, the ε₂ of the transitions between bands is already over 1 at 0.3 eV, the lowest energy that is looked at, so no onset is given. A clear window, in which it stays under 1 just above the plasmon, is looked for only where the plasmon lies under 5 eV.", "At 633 nm, depending on the polarisation, it reflects 76% across c and 70% along c, a contrast of 6 points.", "The absorption of a small sphere of it in water has no strong, clear peak between 0.5 and 5 eV, but rises to 94 μm² per μm³ by 5 eV. The sphere's plasmon needs ε₁ near −3.5 and a small ε₂.", "From 0.54 eV to 0.87 eV, ε₁ is negative for one polarisation and positive for another, and that is the widest of several such stretches. But to count as hyperbolic it has to be larger in size than ε₂ in both, and no such range is 0.05 eV wide. Within that stretch it comes nearest at 0.68 eV, where ε is −58 + 121i across c and 12 + 86i along c.", "The remaining notes are on the crystal's structure and ground state.", "The crystal's relaxation moved far from the starting structure."]}, "run_times": {"this_property": ["r²SCAN+rVV10 single point with independent-particle optics (14 atoms, 162 k-points, 211 bands, k·p interpolation between the k-points): 45 s on 16 vCPUs (AMD EPYC)."]}}